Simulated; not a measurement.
{"property": "formation energy and charge levels of a defect in a 2D semiconductor or insulator", "host": "monolayer WSe₂ (2H)", "formula": "WSe2", "defect": "a vacancy on a site of W beside O on a site of Se", "symbol": "v_W–O_Se", "series": ["Atoms on a site of W, beside O on a site of Se, in monolayer WSe₂, with what is put in changing", "Monolayers with a vacancy on the site of a cation beside O on the site of an anion, with the host changing"], "method": "Plane-wave PAW DFT in our DFT code, on a free-standing monolayer that repeats only in its plane, with no symmetry and no vibrations. r²SCAN+rVV10 made 97 rough relaxations in a cell of 48 sites at one k-point, from different sites, remade bonds, random moves and net spins, and from the lowest neutral shapes among 120 relaxations in the learned potential PET-MAD and in another. r²SCAN+rVV10 relaxed the lowest few at each charge in the main cell of 108 sites at Γ, and HSE06, which has no dispersion here, relaxed the lowest few of those, and each charge's shape at the next. r²SCAN+rVV10 also tried HSE06's lowest. rev-vdW-DF2 relaxed only r²SCAN+rVV10's lowest, or failing that HSE06's. Each of these three functionals has its own lattice, which is held. Forces were brought under 0.025 eV/Å. The charges from −2 to +2 were tried. The screened hybrid is a single point on HSE06's structure. It is r²SCAN with a share of exact exchange that follows the sheet's calculated screening, from 6% at short range to 100% at long range. Spin–orbit coupling is only in the values that name it, which are single points with any moment along the normal. Each listed charge's lowest state in the main cell was tested by our DFT code's search for lower electronic states. A charged cell is corrected to a lone defect by our own form of the dielectric-slab correction (after Komsa and others, Phys. Rev. X 4, 031044), with r²SCAN+rVV10's static polarisabilities and the far atoms' potentials.", "lab_check_and_known_error": "This kind missed its lab check for levels, sites and ionisation energies, and passed it for the type of doping. The levels were measured by tunnelling in Mo and W dichalcogenides on substrates, while these sheets are free, and are themselves uncertain by 0.1 to 0.35 eV. With spin–orbit shifts added, HSE06's one-electron levels missed 21 measured depths by 0.30 eV on average (14% of the gap, against a mark of 10%), mostly by being shallower, and ordered 87% of clearly different pairs rightly. Its charge transition levels missed 12 by 0.29 eV (15%), the screened hybrid's by 0.27 (14%), and both ordered only 55% rightly. HSE06 had the measured type of doping in 24 of 26 cases, and the site, shape or spin in 10 of 14, some of them measured on thicker crystals, and two hosts' ionisation energies missed by 3% on average. Before doubtful measurements were set aside those were 25 of 29, 10 of 15 and, for three hosts, 6%. No formation energy was checked against a measurement. In r²SCAN+rVV10, and mostly in Mo and W dichalcogenides, a cell about twice as large moved formation energies and levels by 0.02 eV on average (under 1% of the mean energy or gap), though a shallow carrier's can move by 0.2. In that functional VASP repeated 49 formation energies to 0.02 eV on average (0.7% of their mean size), and 99 levels to under 0.01 eV (0.3% of the gap). In 59 cases from across this kind, a search with three times the starts found an HSE06 state that was over 0.1 eV lower (4% of a typical gap) at 10 of 195 charges, by up to 0.85 eV, though at none in a Mo or W dichalcogenide.", "definitions": "A defect counts as named while its guests stay near their sites and no other atom leaves its own by most of a bond. Other defects of the same atoms, such as swaps, weren't searched in full. Charge transition levels are thermodynamic, between the lowest shapes and spins found at each charge, and include the weakly screened energy of charging a sheet in vacuum. Of the band gaps, only the screened hybrid's and G₀W₀'s have that energy too, so a level just beyond another method's edge (a negative depth) can be inside a free sheet's gap. The screened hybrid's depths can be a few tenths of an eV too large, as its gap is mostly wider than G₀W₀'s and lacks spin–orbit coupling. A substrate or a dielectric would narrow the gap, and make donors and acceptors shallower. A carrier spreads over the cell if its mean weight on the outer half of the atoms is over 60% of that on all. A charge that is only such a carrier isn't counted, and a method that doesn't hold a charge has no value for its levels. A defect that is positive at mid-gap acts as a donor, and one that is negative as an acceptor, while a neutral one may still be a deep trap. There two charges are given where a level lies within 0.1 eV, and a neutral defect's spread carrier counts as given up. The screening length is 2π times the in-plane polarisability. One-electron levels are Kohn–Sham eigenvalues above that method's valence band, aligned by the far atoms with no charge correction. They're among the ten bands on either side of the last filled one, less those that spread over the cell. Without spin or spin–orbit coupling each holds two electrons. HSE06's solid reservoirs have r²SCAN+rVV10's cells, which are scaled to its own minimum unless they hold layers, chains or molecules. In a limit that is rich in one of the host's elements, the monolayer sets the other's, and no further compound is considered. A method in which the monolayer is unstable against its elements has no such limits. Heights count from the bent sheet, and nearest atoms are in Å from the defect's middle, with z along the normal. Moments are Hirshfeld's. A small v is a vacancy.", "notes": ["v_W–O_Se(0) has another spin within 0.05 eV in HSE06, so its spin is undecided.", "v_W–O_Se(-2) has another spin within 0.05 eV in HSE06, so its spin is undecided.", "In r²SCAN+rVV10 the level to the charge +2 lies well inside the valence band, and isn't listed.", "In HSE06 the charge +1 is stable over less than 0.15 eV, which is within the method's error.", "In HSE06 the charge -2 is stable over less than 0.15 eV, which is within the method's error."], "host_values": {"lattice_constants_Å": {"HSE06": [3.287], "r²SCAN+rVV10": [3.299], "rev-vdW-DF2": [3.304]}, "bonds_in_HSE06_Å": {"W–Se": [2.52]}, "band_gap_eV": {"HSE06": 2.08, "screened hybrid": 2.58, "r²SCAN+rVV10": 1.7, "rev-vdW-DF2": 1.6, "r²SCAN+rVV10 with spin–orbit coupling": 1.41, "G₀W₀ from r²SCAN, on HSE06's structure": 2.35}, "valence_band_from_the_vacuum_eV": {"HSE06": -5.47, "screened hybrid": -5.77, "r²SCAN+rVV10": -5.34, "rev-vdW-DF2": -5.31, "r²SCAN+rVV10 with spin–orbit coupling": -5.09}, "static_screening_length_in_r²SCAN+rVV10_Å": 44.1, "formation_energy_eV_per_formula_unit": {"HSE06": -1.94, "r²SCAN+rVV10": -1.62, "rev-vdW-DF2": -1.48}}, "formation_energy_when_neutral_eV": {"from O₂ gas, bcc W and solid Se (P3_121)": {"HSE06": 4.22, "r²SCAN+rVV10": 3.31, "rev-vdW-DF2": 2.98}, "on the two limits": "They are lower bounds, since a guest's own compounds with the host's elements may form first, which can raise them by several eV.", "W-rich, with O from O₂ gas": {"HSE06": 3.25, "r²SCAN+rVV10": 2.5, "rev-vdW-DF2": 2.24}, "Se-rich, with O from O₂ gas": {"HSE06": 2.27, "r²SCAN+rVV10": 1.69, "rev-vdW-DF2": 1.5}}, "energy_to_part_it_into_its_two_neutral_defects_eV": {"HSE06": 0.52, "r²SCAN+rVV10": 0.42, "rev-vdW-DF2": 0.34}, "charge_with_the_Fermi_level_at_mid_gap": {"HSE06": "0 or -1", "screened hybrid": "0 or -1", "r²SCAN+rVV10": "0 or -1", "rev-vdW-DF2": "0 or -1"}, "charges_stable_within_the_gap": {"HSE06": [1, 0, -1, -2], "screened hybrid": [1, 0, -1, -2]}, "charge_transition_levels": [{"transition": "(+1/0)", "from_the_vacuum_eV": {"HSE06": -5.42, "screened hybrid": -5.43, "r²SCAN+rVV10": -5.39, "rev-vdW-DF2": -5.37, "r²SCAN+rVV10 with spin–orbit coupling": -5.35}, "above_the_valence_band_eV": {"HSE06": 0.06, "screened hybrid": 0.34, "r²SCAN+rVV10": -0.05, "rev-vdW-DF2": -0.06, "r²SCAN+rVV10 with spin–orbit coupling": -0.26}, "below_the_conduction_band_eV": {"HSE06": 2.02, "screened hybrid": 2.24, "r²SCAN+rVV10": 1.75, "rev-vdW-DF2": 1.66, "r²SCAN+rVV10 with spin–orbit coupling": 1.67}}, {"transition": "(0/-1)", "from_the_vacuum_eV": {"HSE06": -4.46, "screened hybrid": -4.47, "r²SCAN+rVV10": -4.47, "rev-vdW-DF2": -4.53, "r²SCAN+rVV10 with spin–orbit coupling": -4.44}, "above_the_valence_band_eV": {"HSE06": 1.02, "screened hybrid": 1.3, "r²SCAN+rVV10": 0.88, "rev-vdW-DF2": 0.79, "r²SCAN+rVV10 with spin–orbit coupling": 0.64}, "below_the_conduction_band_eV": {"HSE06": 1.06, "screened hybrid": 1.28, "r²SCAN+rVV10": 0.83, "rev-vdW-DF2": 0.81, "r²SCAN+rVV10 with spin–orbit coupling": 0.77}}, {"transition": "(-1/-2)", "from_the_vacuum_eV": {"HSE06": -3.44, "screened hybrid": -3.48, "r²SCAN+rVV10": -3.51, "rev-vdW-DF2": -3.56, "r²SCAN+rVV10 with spin–orbit coupling": -3.51}, "above_the_valence_band_eV": {"HSE06": 2.03, "screened hybrid": 2.29, "r²SCAN+rVV10": 1.83, "rev-vdW-DF2": 1.76, "r²SCAN+rVV10 with spin–orbit coupling": 1.58}, "below_the_conduction_band_eV": {"HSE06": 0.04, "screened hybrid": 0.29, "r²SCAN+rVV10": -0.13, "rev-vdW-DF2": -0.16, "r²SCAN+rVV10 with spin–orbit coupling": -0.17}}], "agreement_of_the_methods": "HSE06, r²SCAN+rVV10 and rev-vdW-DF2 agree on the sign of the formation energy from the elements, and span 1.24 eV, or 29% of the largest. HSE06, screened hybrid, r²SCAN+rVV10 and rev-vdW-DF2 agree on its charge at mid-gap, though a level lies close to there. From the vacuum, the 4 functionals' (+1/0) levels span 0.06 eV, or 3% of HSE06's gap. From the vacuum, the 4 functionals' (0/-1) levels span 0.07 eV, or 3% of HSE06's gap. From the vacuum, the 4 functionals' (-1/-2) levels span 0.12 eV, or 6% of HSE06's gap.", "states": [{"charge": 1, "method": "HSE06", "net_spin_μB": 1, "structure": "One O lies 0.67 Å inwards and 0.35 Å sideways from a site of Se, with 2 W at 1.94 Å. A site of W is empty, and around it Se–Se is 3.19 (×3), 3.27 and 3.45 (×2) Å, against 3.29 and 3.32 Å in the perfect sheet. The two sites are 2.52 Å apart.", "largest_moments_μB": ["Se 0.30", "Se 0.28", "Se 0.24", "Se 0.23", "W -0.06", "W -0.06", "Se 0.05"], "Bader_charges_e": ["O -1.08"], "one_electron_levels_in_the_gap_eV": {"HSE06": ["0.68: up, empty, 64% on W, 35% on Se", "0.88: up, empty, 64% on W, 33% on Se", "1.26: up, empty, 60% on W, 36% on Se", "0.63: down, empty, 58% on W, 41% on Se", "0.79: down, empty, 90% on Se, 10% on W", "0.93: down, empty, 60% on W, 38% on Se", "1.26: down, empty, 57% on W, 40% on Se"], "r²SCAN+rVV10 with spin–orbit coupling": ["0.15 (×2): empty", "0.24: empty", "0.39: empty", "0.44: empty", "0.66 (×2): empty"]}, "charge_correction_eV": 0.68, "nearest_atoms": ["O 0.00 1.12 0.93", "W -1.48 1.82 -0.10", "W 1.49 1.82 -0.10", "Se 1.59 -2.06 1.55", "Se -1.60 -2.06 1.56", "Se -1.63 -2.11 -1.63", "Se 1.64 -2.11 -1.64", "Se 0.00 0.91 -1.91", "Se 1.61 3.65 1.62", "Se -1.61 3.65 1.62", "Se 3.12 0.78 1.59", "Se -3.12 0.78 1.59", "W 3.30 -1.18 -0.01", "W -3.30 -1.18 0.00", "W 1.71 -4.01 -0.04", "W -1.71 -4.01 -0.04", "W 0.00 4.62 -0.06"], "next_states_found": [{"higher_by_eV": {"HSE06": 0.27}, "net_spin_μB": 3, "structure": "One O lies 0.71 Å inwards and 0.32 Å sideways from a site of Se, with 2 W at 1.94 Å. A site of W is empty, and around it Se–Se is 3.05 (×2), 3.17, 3.27 and 3.46 (×2) Å, against 3.29 and 3.32 Å in the perfect sheet. The two sites are 2.52 Å apart."}]}, {"charge": 0, "method": "HSE06", "net_spin_μB": 2, "structure": "One O lies 0.72 Å inwards and 0.34 Å sideways from a site of Se, with 2 W at 1.94 Å. A site of W is empty, and around it Se–Se is 3.12 (×2), 3.18 (×2) and 3.50 (×2) Å, against 3.29 and 3.32 Å in the perfect sheet. The two sites are 2.52 Å apart.", "largest_moments_μB": ["W 0.32", "W 0.32", "Se 0.29", "Se 0.29", "Se 0.24", "Se 0.24", "Se 0.07"], "Bader_charges_e": ["O -1.07"], "one_electron_levels_in_the_gap_eV": {"HSE06": ["0.16: up, filled, 63% on W, 36% on Se", "1.06: up, empty, 62% on W, 36% on Se", "1.27: up, empty, 61% on W, 35% on Se", "0.88: down, empty, 65% on W, 33% on Se", "1.04: down, empty, 91% on Se, 9% on W", "1.17: down, empty, 57% on W, 40% on Se", "1.53: down, empty, 58% on W, 39% on Se"], "r²SCAN+rVV10 with spin–orbit coupling": ["0.02: filled", "0.35: empty", "0.44: empty", "0.50: empty", "0.63: empty", "0.68: empty", "0.88: empty"]}, "nearest_atoms": ["O 0.00 1.12 0.86", "W 1.48 1.83 -0.15", "W -1.48 1.84 -0.15", "Se 1.56 -2.06 1.58", "Se -1.56 -2.06 1.58", "Se 1.56 -2.08 -1.60", "Se -1.56 -2.09 -1.60", "Se 0.00 1.03 -2.00", "Se -1.60 3.66 1.58", "Se 1.60 3.66 1.58", "Se -3.09 0.78 1.56", "Se 3.09 0.78 1.56", "W 3.25 -1.19 -0.02", "W -3.25 -1.19 -0.02", "W 1.65 -4.03 0.00", "W -1.65 -4.03 0.00", "W 0.00 4.64 -0.09"], "next_states_found": [{"higher_by_eV": {"HSE06": 0.01}, "net_spin_μB": 0, "structure": "One O lies 0.72 Å inwards and 0.34 Å sideways from a site of Se, with 2 W at 1.94 Å. A site of W is empty, and around it Se–Se is 3.15 (×2), 3.18 (×2) and 3.52 (×2) Å, against 3.29 and 3.32 Å in the perfect sheet. The two sites are 2.52 Å apart. Its moments are opposed (a broken-symmetry state), so this isn't a true gap between multiplets."}, {"higher_by_eV": {"HSE06": 0.05}, "net_spin_μB": 0, "structure": "One O lies 0.70 Å inwards and 0.34 Å sideways from a site of Se, with 2 W at 1.93 and 1.95 Å. A site of W is empty, and around it Se–Se is 3.21 (×2), 3.24 (×2), 3.46 and 3.56 Å, against 3.29 and 3.32 Å in the perfect sheet. The two sites are 2.52 Å apart."}]}, {"charge": -1, "method": "HSE06", "net_spin_μB": 1, "structure": "One O lies 0.74 Å inwards and 0.34 Å sideways from a site of Se, with 2 W at 1.93 Å. A site of W is empty, and around it Se–Se is 3.06, 3.08, 3.16 (×2) and 3.53 (×2) Å, against 3.29 and 3.32 Å in the perfect sheet. The two sites are 2.52 Å apart.", "largest_moments_μB": ["Se 0.32", "Se 0.31", "Se 0.25", "Se 0.25", "W -0.20", "W -0.20", "W 0.11"], "Bader_charges_e": ["O -1.08"], "one_electron_levels_in_the_gap_eV": {"HSE06": ["0.15: up, filled, 90% on Se, 10% on W", "0.38: up, filled, 62% on W, 38% on Se", "1.27: up, empty, 62% on W, 35% on Se", "1.56: up, empty, 61% on W, 34% on Se", "0.02: down, filled, 80% on Se, 17% on W", "0.50: down, filled, 65% on W, 34% on Se", "1.25: down, empty, 89% on Se, 11% on W", "1.35: down, empty, 54% on W, 43% on Se", "1.46: down, empty, 57% on W, 40% on Se"], "r²SCAN+rVV10 with spin–orbit coupling": ["0.03: filled", "0.21: filled", "0.27: filled", "0.60: empty", "0.68: empty", "0.75: empty", "0.91 (×2): empty"]}, "charge_correction_eV": 0.78, "nearest_atoms": ["O 0.00 1.12 0.83", "W -1.49 1.84 -0.18", "W 1.49 1.84 -0.18", "Se 1.53 -2.06 -1.57", "Se -1.53 -2.06 -1.57", "Se 1.54 -2.06 1.58", "Se -1.54 -2.06 1.59", "Se 0.00 1.08 -2.05", "Se 3.07 0.78 1.54", "Se -3.07 0.79 1.54", "Se 1.60 3.66 1.57", "Se -1.60 3.66 1.57", "W 3.24 -1.20 -0.03", "W -3.24 -1.21 -0.02", "W 1.59 -4.03 0.01", "W -1.59 -4.03 0.01", "W 0.00 4.65 -0.11"], "next_states_found": [{"higher_by_eV": {"HSE06": 0.13}, "net_spin_μB": 3, "structure": "One O lies 0.71 Å inwards and 0.30 Å sideways from a site of Se, with 2 W at 1.90 and 1.98 Å. A site of W is empty, and around it Se–Se is 3.13, 3.16, 3.18, 3.21, 3.41 and 3.50 Å, against 3.29 and 3.32 Å in the perfect sheet. The two sites are 2.52 Å apart."}]}, {"charge": -2, "method": "HSE06", "net_spin_μB": 0, "structure": "One O lies 0.74 Å inwards and 0.33 Å sideways from a site of Se, with 2 W at 1.93 Å. A site of W is empty, and around it Se–Se is 3.21, 3.24 (×2), 3.27, 3.47 and 3.59 Å, against 3.29 and 3.32 Å in the perfect sheet. The two sites are 2.52 Å apart.", "Bader_charges_e": ["O -1.07"], "one_electron_levels_in_the_gap_eV": {"HSE06": ["0.09: filled, 79% on Se, 18% on W", "0.68: filled, 52% on W, 48% on Se", "0.75: filled, 78% on Se, 21% on W", "1.41: empty, 59% on W, 39% on Se", "1.74: empty, 58% on W, 38% on Se"], "r²SCAN+rVV10 with spin–orbit coupling": ["0.43 (×2): filled", "0.51 (×2): filled", "0.84 (×2): empty", "1.15 (×2): empty"]}, "charge_correction_eV": 3.08, "nearest_atoms": ["O 0.00 1.11 0.83", "W -1.50 1.82 -0.16", "W 1.48 1.83 -0.18", "Se -1.53 -2.01 -1.49", "Se 1.57 -2.02 1.52", "Se 1.67 -2.10 -1.71", "Se -1.69 -2.10 1.74", "Se 0.00 1.06 -2.05", "Se 1.60 3.65 1.56", "Se -1.60 3.65 1.57", "Se 3.08 0.77 1.52", "Se -3.09 0.79 1.56", "W -3.26 -1.21 0.02", "W 3.27 -1.22 -0.05", "W -1.61 -3.98 0.05", "W 1.61 -3.99 -0.01", "W 0.00 4.64 -0.11"], "next_states_found": [{"higher_by_eV": {"HSE06": 0.02}, "net_spin_μB": 2, "structure": "One O lies 0.77 Å inwards and 0.30 Å sideways from a site of Se, with 2 W at 1.90 and 1.96 Å. A site of W is empty, and around it Se–Se is 3.10, 3.12, 3.14, 3.17, 3.49 and 3.54 Å, against 3.29 and 3.32 Å in the perfect sheet. The two sites are 2.52 Å apart."}, {"higher_by_eV": {"HSE06": 0.23}, "net_spin_μB": 4, "structure": "One O lies 0.70 Å inwards and 0.29 Å sideways from a site of Se, with 2 W at 1.94 Å. A site of W is empty, and around it Se–Se is 3.08, 3.16, 3.18 (×2) and 3.39 (×2) Å, against 3.29 and 3.32 Å in the perfect sheet. The two sites are 2.52 Å apart."}]}], "lowest_neutral_shapes_of_the_search": [{"method": "r²SCAN+rVV10, roughly, in the small cell", "above_the_lowest_eV": 0.0, "net_spin_μB": 2, "structure": "One O lies 0.70 Å inwards and 0.31 Å sideways from a site of Se, with 2 W at 1.94 Å. A site of W is empty, and around it Se–Se is 3.16 (×2), 3.20 (×2) and 3.46 (×2) Å, against 3.30 and 3.33 Å in the perfect sheet. The two sites are 2.53 Å apart."}, {"method": "r²SCAN+rVV10, roughly, in the small cell", "above_the_lowest_eV": 0.06, "net_spin_μB": 0, "structure": "One O lies 0.69 Å inwards and 0.31 Å sideways from a site of Se, with 2 W at 1.94 Å. A site of W is empty, and around it Se–Se is 3.14, 3.16, 3.20 (×2), 3.42 and 3.50 Å, against 3.30 and 3.33 Å in the perfect sheet. The two sites are 2.53 Å apart."}, {"method": "r²SCAN+rVV10, roughly, in the small cell", "above_the_lowest_eV": 0.48, "net_spin_μB": 0, "structure": "One Se lies 0.12 Å along the normal and 0.95 Å sideways from a site of W, with 1 Se at 2.37 Å and 2 W at 2.55 Å. From it, that site's other neighbours are 3 Se at 3.00, 3.02 and 3.36 Å. One O lies 0.67 Å inwards and 0.32 Å sideways from a site of Se, with 2 W at 1.91 and 2.00 Å. A site of Se is empty, and around it W–W is 3.15 Å, against 3.30 Å in the perfect sheet."}], "run_times": ["r²SCAN+rVV10 single point in our DFT code (48 atoms): 18 s on 4 vCPUs (AMD EPYC).", "r²SCAN+rVV10 rough relaxations of the search, up to eight in turn, in our DFT code, 26 runs (47 atoms): 47 to 1,607 s each on 4 vCPUs (AMD EPYC, Intel Xeon).", "relaxations with a learned potential, and not DFT (47 atoms): 7 s on one shared H100.", "relaxations with the learned potential PET-MAD, and not DFT (47 atoms): 63 s on 16 vCPUs (Intel Xeon).", "r²SCAN+rVV10 single point in our DFT code, 6 runs (107 to 108 atoms): 47 to 236 s each on 16 vCPUs (AMD EPYC, Intel Xeon).", "r²SCAN+rVV10 relaxation in our DFT code, 14 runs (107 atoms): 99 to 621 s each on 16 vCPUs (AMD EPYC, AMD EPYC 9755, Intel Xeon, Intel Xeon 6975P-C).", "HSE06 single point in our DFT code (108 atoms): 17 s on one H200.", "HSE06 relaxation in our DFT code, 14 runs (107 atoms): 578 to 7,738 s each on 16 vCPUs (AMD EPYC, Intel Xeon, Intel Xeon 6975P-C).", "HSE06 search for a lower electronic state in our DFT code, 4 runs (107 atoms): 57 to 210 s each on one H100.", "r²SCAN+rVV10 search for a lower electronic state in our DFT code, 5 runs (107 atoms): 504 to 1,584 s each on 16 vCPUs (AMD EPYC, Intel Xeon, Intel Xeon Platinum 8488C).", "screened hybrid single point in our DFT code (108 atoms): 36 s on one H200.", "screened hybrid single point with a search for a lower electronic state in our DFT code, 4 runs (107 atoms): 79 to 159 s each on one H100.", "rev-vdW-DF2 single point in our DFT code (108 atoms): 42 s on 16 vCPUs (AMD EPYC).", "rev-vdW-DF2 relaxation with a search for a lower electronic state in our DFT code, 4 runs (107 atoms): 118 to 779 s each on 16 vCPUs (AMD EPYC, Intel Xeon).", "r²SCAN+rVV10 spin–orbit single point in our DFT code (108 atoms): 15 s on one H200.", "r²SCAN+rVV10 spin–orbit single point with a search for a lower electronic state in our DFT code, 4 runs (107 atoms): 25 to 86 s each on one H100."]}